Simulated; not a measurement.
{"formula": "Ti2NiSb2", "space_group": "P6_3/mmc", "property": "electric field gradients and quadrupole couplings", "method": {"name": "r²SCAN", "program": "our DFT code", "known_error": "In our tests on 74 crystals, none a known magnet or with a U, 83 quadrupole couplings lay typically 10% from the measured ones, but small ones can be far off, and in four salts with nearly degenerate d orbitals Fe's Mössbauer splittings were mostly 1.6 to 3 times too large."}, "notes": ["The gradients are for atoms at rest. Vzz is the tensor's principal value of largest size. A coupling is the size of eQVzz/h, for the isotope's tabulated quadrupole moment Q (Stone, IAEA, INDC(NDS)-0833, 2021). A site's number counts its element's sites in the structure's order.", "Spin–orbit coupling is left out, which can move the gradients at and beside Sb. In our tests it moved some heavy elements' by next to nothing, and Bi's in Bi₂Se₃ by over half.", "The gradient at Ni is less sure than the known error says. In our repeats of gradients over 0.3 × 10²¹ V/m² that passed our other checks, our DFT code's and VASP's sizes differed by over a quarter at 17 of 48 sites of Ni and 12 of 44 of Ir, against 4% of all others.", "The gradients are those of the magnetic state, whose order, uneven filling of the orbitals or slight distortion can give a site a gradient or an asymmetry that the structure's symmetry forbids. Where it makes a site's atoms differ, the largest is given. An NQR line leaves out the hyperfine field of that order, which would split it."], "caution": "Some of these results are doubtful; see the notes after them.", "values": {"sites": {"Ti": {"Vzz_1e21_V_per_m2": -2.07, "asymmetry": 0.08, "isotope": "49Ti", "quadrupole_coupling_size_MHz": 12.3, "highest_NQR_line_MHz": 2.64}, "Ni": {"Vzz_1e21_V_per_m2": -3.22, "asymmetry": 0.03, "isotope": "61Ni", "quadrupole_coupling_size_MHz": 12.6, "highest_NQR_line_MHz": 6.3}, "Sb1": {"Vzz_1e21_V_per_m2": 20.4, "asymmetry": 0.01, "Vzz_axis": "along c (towards a neighbouring Ni)", "isotope": "121Sb", "quadrupole_coupling_size_MHz": 267, "highest_NQR_line_MHz": 80.2}, "Sb2": {"Vzz_1e21_V_per_m2": -0.43, "asymmetry": 0.65, "Vzz_axis": "along c", "isotope": "121Sb", "quadrupole_coupling_size_MHz": 5.6, "highest_NQR_line_MHz": 1.57}}}, "structure": {"cell": {"a": 4.206, "c": 11.986}, "sites": [["Ti", "4f", "1/3", "2/3", 0.6182], ["Ni", "2b", 0, 0, 0.25], ["Sb", "2a", 0, 0, 0], ["Sb", "2c", "1/3", "2/3", 0.25]], "relaxed_in": "r²SCAN", "starting_structure": "a guess, made by putting other elements into a known structure and scaling its cell"}, "ground_state": {"method": "r²SCAN", "program": "our DFT code", "energy_above_hull_meV_per_atom": 168, "magnetic_order": "antiferromagnetic"}, "notes_on_the_results": {"notes": ["By Löwdin's projections, Sb1's p orbital along the axis of Vzz holds 1.21 electrons, and the two across it 1.35 each on average; Sb2's p orbital along the axis of Vzz holds 1.31 electrons, and the two across it 1.28 each on average. These counts move charge from anions to cations, so they compare only between sites with like neighbours, and to about 0.03 electron. In our tests an imbalance of under 0.2 electron followed the gradient poorly.", "At Ti and Ni, a coarser mesh of k-points may change the gradient by up to a quarter, or by 0.04 × 10²¹ V/m² where it is small.", "The remaining notes are on the crystal's structure and ground state.", "Only some starts reach its moments, and DFT often gives such a metal moments that the real one lacks, so this one's may not be real."]}, "run_times": {"this_property": ["Our DFT code, r²SCAN single point with electric field gradients, 2 runs (20 atoms, spin-polarised): 65 s (240 k-points) and 1.9 min (504 k-points) on 16 vCPUs.", "Our DFT code, r²SCAN single point (20 atoms, 288 k-points, spin-polarised): 82 s on 16 vCPUs (AMD EPYC).", "Together these used 69 vCPU-minutes."]}}